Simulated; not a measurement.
{"formula": "BaSrPd2Ga2", "space_group": "P-3m1", "property": "plasma frequency and Fermi velocity", "method": {"name": "r²SCAN", "program": "The DFT code and BoltzTraP2 26.3.1", "known_error": "In our tests on 28 metals, its plasma frequencies missed the measured ones by 13% in the median and were mostly too high, most of all in the magnets Fe and FeSn, at 1.7 and 2.6 times the measured."}, "notes": ["BoltzTraP2 interpolated the bands from 2719 irreducible k-points. The sums over the Fermi surface are at 300 K, without spin–orbit coupling. The plasma frequency is Drude's, unscreened. All electrons are taken to have one mean free path λ, which isn't calculated. Correlations that make electrons heavier are left out."], "structure": {"cell": {"a": 4.385, "c": 9.301}, "sites": [["Ba", "1a", 0, 0, 0], ["Sr", "1b", 0, 0, 0.5], ["Pd", "2d", "1/3", "2/3", 0.2631], ["Ga", "2d", "1/3", "2/3", 0.7374]], "relaxed_in": "r²SCAN", "starting_structure": "a calculated one from the Alexandria database"}, "values": {"plasma_frequency_eV": 4.44, "rms_fermi_velocity_1e5_m_per_s": 5.61, "resistivity_times_mean_free_path_1e-16_ohm_m2": 15.9, "lowest_plasma_frequency_eV": 2.78, "highest_plasma_frequency_eV": 5.07, "resistivity_times_mean_free_path_along_best_axis_1e-16_ohm_m2": 12.9, "resistivity_times_mean_free_path_along_worst_axis_1e-16_ohm_m2": 30.3}, "ground_state": {"method": "r²SCAN", "program": "dft", "energy_above_hull_meV_per_atom": 55, "magnetic_order": "none"}, "notes_on_the_results": {"notes": ["The plasma frequency is 5.07 eV in the ab plane and 2.78 along c, with a root mean square of 4.44. On their own k-mesh, these sums have 0.62 states per eV and atom at the Fermi level.", "The resistivity times λ is 12.9 × 10⁻¹⁶ Ω m² in the ab plane and 30.3 along c, with a harmonic mean of 15.9."]}, "run_times": {"this_property": ["r²SCAN single point with band energies, 2 runs (6 atoms, 405 k-points): 13 s (bands at 165 k-points) and 18 s (bands at 60 k-points) on 4 vCPUs (AMD EPYC).", "r²SCAN single point with band energies, 8 runs (6 atoms, 405 k-points): from 8 s (bands at 320 k-points) to 22 s (bands at 1,359 k-points) on 16 vCPUs (AMD EPYC), summing to 1.7 min.", "BoltzTraP2, band interpolation and Boltzmann transport, 5 runs (6 atoms, 5 bands): from 8 s (60 irreducible k-points) to 69 s (2,719 irreducible k-points) on 4 vCPUs (AMD EPYC), summing to 1.9 min.", "Together these used 37 vCPU-minutes."]}}